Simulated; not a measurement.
{"formula": "ZnO", "space_group": "Fm-3m", "property": "Seebeck coefficient against doping and temperature", "of": {"carriers": "holes"}, "method": {"name": "Boltzmann equation at a constant relaxation time, on HSE06's bands with spin–orbit coupling, as our own script fitted them to its levels and r²SCAN's", "program": "The DFT code and BoltzTraP2 26.3.1"}, "notes": ["BoltzTraP2 interpolated the bands from 388 k-points that symmetry leaves distinct, and misses further points near the edges by about 1 meV.", "Each mass is that of one parabolic band with as many holes and the same conductivity or Seebeck coefficient.", "While one sign of carrier conducts, the coefficient depends on how the relaxation time changes with energy, and not on its length. The second set of values has scattering in proportion to the density of states, which in doped crystals missed measurements by more, nearly always falling short, and sometimes had the wrong sign.", "Doping only moves the Fermi level in the static crystal's bands, which is crude at 10²¹ per cm³. Phonon drag and polarons are left out, and whether the crystal can be so doped or so heated isn't calculated.", "The remaining notes are on the crystal's structure and ground state.", "A real form can lie above another if it is made at high pressure or temperature. DFT can also misrank two forms, as r²SCAN puts rutile above anatase, and hcp Co above bcc.", "The gap of an oxide of Zn, Cd, In or tetravalent Sn in r²SCAN is often half the real one."], "caution": "Some of these results are doubtful; see the notes after them.", "structure": {"cell": {"a": 4.267}, "sites": [["Zn", "4a", 0, 0, 0], ["O", "4b", 0.5, 0.5, 0.5]], "relaxed_in": "r²SCAN", "starting_structure": "a calculated one from the Materials Project"}, "values": {"net_doping_per_cm3": [1e+18, 1e+19, 1e+20, 1e+21], "seebeck_coefficient_microvolt_per_K": {"300 K": [795, 597, 400, 208], "600 K": [865, 667, 469, 272], "900 K": [901, 703, 504, 306]}, "seebeck_coefficient_with_scattering_by_density_of_states_microvolt_per_K": {"300 K": [742, 544, 349, 176], "600 K": [846, 648, 450, 258], "900 K": [892, 694, 496, 299]}, "conductivity_over_relaxation_time_1e18_per_ohm_m_s": {"300 K": [0.031, 0.31, 3.1, 31], "600 K": [0.03, 0.3, 3.0, 30], "900 K": [0.03, 0.3, 3.0, 29]}, "fermi_level_below_the_valence_band_top_eV": {"300 K": [-0.17, -0.11, -0.05, 0.02], "600 K": [-0.39, -0.27, -0.15, -0.03], "900 K": [-0.64, -0.46, -0.28, -0.09]}, "conductivity_mass_in_electron_masses": {"300 K": [0.9, 0.9, 0.9, 0.91], "600 K": [0.93, 0.93, 0.93, 0.93], "900 K": [0.96, 0.95, 0.96, 0.96]}, "seebeck_mass_in_electron_masses": {"300 K": [10, 10, 10, 10], "600 K": [8.9, 8.9, 8.9, 8.7], "900 K": [7.8, 7.8, 7.8, 7.7]}, "highest_power_factor_over_relaxation_time_1e10_W_per_m_K2_s": {"300 K": 130, "600 K": 220, "900 K": 280}, "doping_at_that_power_factor_per_cm3": {"300 K": 1e+21, "600 K": 1e+21, "900 K": 1e+21}, "seebeck_coefficient_at_that_power_factor_microvolt_per_K": {"300 K": 208, "600 K": 272, "900 K": 306}, "gap_of_these_bands_eV": 2.73}, "ground_state": {"method": "r²SCAN", "program": "dft", "energy_above_hull_meV_per_atom": 103, "magnetic_order": "none"}, "notes_on_the_results": {"notes": ["The bands are r²SCAN's, corrected by a fit to HSE06's own levels at 64 k-points. Near the edges the fit misses a point that is left out of it by about 1 meV, on average.", "The bands have a gap of 2.73 eV, against a gap of 1.56 eV in r²SCAN with spin–orbit coupling.", "Within 0.3 eV of their top, the valence bands have maxima at L (4 valleys, shared by 2 bands). Valleys with a barrier of under 15 meV between them count as one.", "The highest power factor is sought among the dopings of 10¹⁷ to 10²¹ per cm³ that give the coefficient the carriers' own sign, and leave the Fermi level within 0.5 eV of the gap. At 300, 600 and 900 K it is still rising at one of those limits.", "The remaining notes are on the crystal's structure and ground state.", "The crystal lies 103 meV per atom above another structure of this formula, a measured one (COD 2300450) in space group P6_3mc."], "on_the_method": {"known_error": "In our only tests with gaps over 1 eV in r²SCAN, on three oxides and TiCoSb, whose gaps reach 2.2 eV, it fell short of all 14 measured coefficients, typically by a third."}}, "run_times": {"this_property": ["r²SCAN+SOC single point with band energies, 5 runs (2 atoms, 432 k-points): from 5 s (bands at 157 k-points) to 8 s (bands at 29 k-points) on 4 vCPUs, summing to 34 s.", "Gaussian-process model of a hybrid's correction to the bands, 3 runs: 1 to 2 s each on 4 vCPUs (AMD EPYC), summing to 5 s.", "HSE06+SOC single point with band energies, 2 runs (2 atoms, 6×6×6 k-mesh, light settings): 8 s (bands at 20 k-points) and 11 s (bands at 28 k-points) on 16 vCPUs (AMD EPYC).", "BoltzTraP2, band interpolation and Boltzmann transport (2 atoms, 3 bands, 388 irreducible k-points): 11 s on 4 vCPUs (AMD EPYC).", "BoltzTraP2, band interpolation and search for valleys (2 atoms, 3 bands, 388 irreducible k-points): 9 s on 4 vCPUs (AMD EPYC).", "Together these used 9.0 vCPU-minutes."]}}